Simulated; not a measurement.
{"formula": "BaMg4Zn", "space_group": "Pmma", "property": "optical response and colour of a metal", "method": {"name": "r²SCAN", "program": "dft", "known_error": "In our tests on 21 metals, its reflectance near 633 nm missed the measured one by 4 percentage points in the median, but by 19 to 28 in copper, TiN and AuAl₂, and in an earlier test by 38 in VN."}, "notes": ["The spectrum is that of independent particles, without local fields or spin–orbit coupling. The free electrons' damping isn't calculated, but taken as 0.1 eV. The transitions between bands are smeared by 0.1 eV, and their lifetimes, which would smooth peaks and dips, are left out.", "A reflectance is a flat surface's at normal incidence, and the colour is that of its mirror reflection in daylight. They and ε are means over polarisations. The film is free-standing and has that mean ε, and the sunlight is AM1.5G. The sphere is far smaller than the wavelength, and a value for a range is a mean over photon energy.", "The lowest plasmon is taken as the first energy at which ε₁ rises through zero with an ε₂ under 2, or under 5 if that zero is sharp. The strongest peak of energy loss can lie far higher. Over 8 eV ε₁ often grazes zero, so the plasmon can be many eV wide, and another zero could have counted. Its energy hasn't been tested against measurement."], "values": {"unscreened_plasma_energy_of_free_electrons_eV": 3.65, "least_unscreened_plasma_energy_over_polarisations_eV": 2.27, "polarisation_of_plasmon_and_onset": "along b", "lowest_plasmon_eV": 9.61, "interband_onset_eV": null, "reflectance_percent": {"450 nm": 71, "550 nm": 70, "633 nm": 68, "650 nm": 68}, "permittivity_at_633_nm": {"ε1": -13, "ε2": 23}, "interband_ε2": {"0.5 eV": 65, "0.75 eV": 35, "1 eV": 34, "1.25 eV": 37, "1.5 eV": 27, "2 eV": 22, "3 eV": 7.0, "5 eV": 1.7}, "plasmonic_quality_−ε1/ε2_at_633_nm": 0.57, "colour_CIELAB": {"L*": 87, "a*": -1, "b*": -1, "C*": 1}, "sunlight_absorbed_by_an_opaque_piece_percent": 32, "daylight_through_a_10_nm_film_percent": 21, "width_of_hyperbolic_range_eV": 0.0, "absorption_of_a_small_sphere_in_water_um2_per_um3": {"400 to 700 nm": 14, "700 to 1350 nm": 4.5}, "mean_interband_ε2_from_800_to_2500_nm": 37}, "structure": {"cell": {"a": 8.645, "b": 4.594, "c": 8.233}, "sites": [["Ba", "2e", 0.25, 0, 0.4002], ["Mg", "2a", 0, 0, 0], ["Mg", "2f", 0.25, 0.5, 0.045], ["Mg", "4j", 0.0677, 0.5, 0.724], ["Zn", "2e", 0.25, 0, 0.8077]], "relaxed_in": "r²SCAN", "starting_structure": "a calculated one from the Alexandria database"}, "ground_state": {"method": "r²SCAN", "program": "dft", "energy_above_hull_meV_per_atom": 19, "magnetic_order": "none"}, "notes_on_the_results": {"notes": ["The free electrons' plasma energy is 3.65 eV (3.8 along a, 4.5 along b and 2.3 along c). The plasmon is given for light polarised along b, where the crystal conducts best. With the transitions between bands, the lowest plasmon lies at 9.61 eV, where that polarisation's ε₁ rises through zero and ε₂, with the free electrons' part, is 0.25.", "For light polarised along b, the ε₂ of the transitions between bands is already over 1 at 0.3 eV, the lowest energy that is looked at, so no onset is given. A clear window, in which it stays under 1 just above the plasmon, is looked for only where the plasmon lies under 5 eV.", "At 633 nm, depending on the polarisation, it reflects 72% along a, 69% along b and 64% along c, a contrast of 8 points.", "The absorption of a small sphere of it in water has no strong, clear peak between 0.5 and 5 eV, but rises to 313 μm² per μm³ by 5 eV. The sphere's plasmon needs ε₁ near −3.5 and a small ε₂.", "From 0.84 eV to 1.13 eV, ε₁ is negative for one polarisation and positive for another, and that is the widest of several such stretches. But to count as hyperbolic it has to be larger in size than ε₂ in both, and no such range is 0.05 eV wide. Within that stretch it comes nearest at 1.00 eV, where ε is 2.0 + 33i along a, −8.6 + 32i along b and 5.3 + 41i along c."]}, "run_times": {"this_property": ["r²SCAN single point with independent-particle optics (12 atoms, 192 k-points, 96-point k-mesh for the optics, 164 bands, k·p interpolation between the k-points): 2.5 min on 4 vCPUs (AMD EPYC)."]}}